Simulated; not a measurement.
{"formula": "V3Ir3Pt2", "space_group": "Immm", "property": "Mössbauer parameters", "of": {"nucleus": "193Ir"}, "method": {"name": "r²SCAN", "program": "dft", "known_error": "These runs use the DFT code's usual PAW data, as the ground state did."}, "notes": ["The hyperfine field rests on the calculated magnetic order, leaves out its orbital and dipolar parts, which can be as large, and isn't given as a value. It has hardly been tested at this nucleus, and may be several times off.", "Spin–orbit coupling is left out, which can move the gradients at and beside Ir and Pt. In our tests it moved some heavy elements' by next to nothing, and Bi's in Bi₂Se₃ by over half.", "The gradients are those of the magnetic state, whose order, uneven filling of the orbitals or slight distortion can give a site a gradient or an asymmetry that the structure's symmetry forbids."], "caution": "The crystal's structure or ground state is in some doubt; see the notes after the results.", "structure": {"cell": {"a": 3.735, "b": 3.836, "c": 15.596}, "sites": [["V", "2a", 0, 0, 0], ["V", "4j", 0.5, 0, 0.379], ["Ir", "2c", 0.5, 0.5, 0], ["Ir", "4j", 0.5, 0, 0.1216], ["Pt", "4i", 0, 0, 0.2528]], "relaxed_in": "r²SCAN", "starting_structure": "a calculated one from the Alexandria database"}, "values": {"sites": {"Ir1": {"isomer_shift_mm_per_s": 1.24, "quadrupole_splitting_mm_per_s": 1.33, "Vzz_1e21_V_per_m2": 7.99, "asymmetry": 0.7, "Vzz_axis": "along a", "contact_hyperfine_field_T": null}, "Ir2": {"isomer_shift_mm_per_s": 0.89, "quadrupole_splitting_mm_per_s": 1.6, "Vzz_1e21_V_per_m2": 10.1, "asymmetry": 0.46, "Vzz_axis": "along a", "contact_hyperfine_field_T": null}}, "mean_isomer_shift_mm_per_s": 1.01}, "ground_state": {"method": "r²SCAN", "program": "dft", "energy_above_hull_meV_per_atom": 95, "magnetic_order": "antiferromagnetic", "kind_of_order_is_decided_in_this_method": false}, "notes_on_the_results": {"notes": ["The parameters are for atoms at rest. Velocities are for the γ ray of 73 keV. The splitting has the sign of eQVzz, for the ground level's tabulated quadrupole moment Q of +751 mb (Stone, IAEA, INDC(NDS)-0833, 2021). A site's number counts its element's sites in the structure's order.", "At Ir1 the calculation gives a contact hyperfine field of size 3.5 T.", "At Ir2 the calculation gives a contact hyperfine field of size 2.9 T.", "By Löwdin's projections in the DFT code, Ir1's d orbitals hold 7.91 electrons, and dxy + dx²−y² − (dxz + dyz)/2 − dz² is −0.04, with z along the axis of Vzz; Ir2's d orbitals hold 7.97 electrons, and dxy + dx²−y² − (dxz + dyz)/2 − dz² is −0.04, with z along the axis of Vzz. These counts move charge from anions to cations, so they compare only between sites with like neighbours, and to about 0.03 electron. A positive imbalance makes Vzz more positive, but uneven p orbitals, which aren't counted, often outweigh it.", "The isomer shift is against Ir metal, from the density at the nucleus by a straight line that is fitted to the measured shifts of 7 sites. So few sites make the known error itself unsure, and five of them are complex ions, which we calculated in salts of our own choice.", "The remaining notes are on the crystal's structure and ground state.", "The magnetic order is undecided, since the lowest states are too close to rank with confidence. Only some starts reach its moments, and DFT often gives such a metal moments that the real one lacks, so this one's may not be real."]}, "run_times": {"this_property": ["r²SCAN single point with electric field gradients (16 atoms, 858 k-points, spin-polarised): 1.9 min on 16 vCPUs (Intel Xeon).", "r²SCAN single point with electric field gradients on a coarser k-mesh as a check (16 atoms, 392 k-points, spin-polarised): 58 s on 16 vCPUs (Intel Xeon).", "r²SCAN single point (16 atoms, 400 k-points, spin-polarised): 82 s on 16 vCPUs (AMD EPYC).", "Together these used 67 vCPU-minutes."]}}